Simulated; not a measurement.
{"formula": "Nb4AuC2As", "space_group": "P-6m2", "property": "orbital make-up of the electronic states", "method": {"name": "r²SCAN, with Löwdin's projections of the states", "program": "our DFT code", "known_error": "In our tests on 61 crystals, our DFT code and VASP agreed within 0.05 eV on a centre and 1 point on a share nine times in ten, but another choice of orbitals often changes a share by 10 to 60% of itself, and typically moves a centre by 0.1 eV, or by 0.3 for an early metal's d and 0.7 for a metal's p."}, "notes": ["Our DFT code projects the states on free atoms' orbitals, made orthogonal by Löwdin's method, and our own script averages over energy, so counts and shares are approximate.", "A shell's centre is the mean energy of the middle 80% of its filled states, over all its element's atoms, and its marks are the means around their 10% and 90% points. Its count includes its share of the bonds, so a formally empty shell has one too.", "Energies are from the Fermi level, and states are counted down to −12 eV, or −17 for Nb 4d, C 2p, As 4s and As 4p. A shell may have gaps between its marks, so its centre is a mean and needn't be a level. Weight in a distant band can pull a mark far out, and the centre too.", "Densities of states are of both spins, and are converged to about 5%, except beside narrow peaks and in dips. Those at the Fermi level are averaged over about 0.1 eV, so beside a steep edge they take in its tail.", "The rest of the states lies in shells that aren't named, such as most elements' outer s, or in no orbital, as between the atoms. Most metals' empty p shells aren't projected on, so their neighbours' counts and shares take in part of that weight.", "These states are calculated without spin–orbit coupling, which would split Au 5d."], "values": {"filled_shells": {"Nb 4d": {"electrons_per_atom": 4.1, "centre_eV": -3.35, "lower_mark_eV": null, "upper_mark_eV": -0.6}, "Au 5d": {"electrons_per_atom": 9.5, "centre_eV": -4.6, "lower_mark_eV": -5.6, "upper_mark_eV": -3.0}, "C 2p": {"electrons_per_atom": 3.2, "centre_eV": -4.55, "lower_mark_eV": -6.1, "upper_mark_eV": -3.0}, "As 4s": {"electrons_per_atom": 1.5, "centre_eV": -11.89, "lower_mark_eV": -13.2, "upper_mark_eV": -8.6}, "As 4p": {"electrons_per_atom": 3.6, "centre_eV": -3.98, "lower_mark_eV": -6.3, "upper_mark_eV": -1.4}}, "states_at_the_fermi_level_per_eV_per_atom": 0.32, "mean_states_per_eV_per_atom_in_ranges_from_the_fermi_level": {"−1.5 to 0 eV": 0.46, "−0.3 to 0 eV": 0.5, "0 to 0.3 eV": 0.36, "0 to 1.5 eV": 0.46}, "shares_at_the_fermi_level_percent": {"Nb 4d": 75, "Au 5d": 6, "As 4p": 6, "C 2p": 4, "As 4s": 1, "the rest": 9}, "states_at_the_fermi_level_per_eV_per_atom_of_its_element": {"Nb 4d": 0.49, "Au 5d": 0.15, "C 2p": 0.057, "As 4s": 0.013, "As 4p": 0.15}}, "structure": {"cell": {"a": 3.276, "c": 12.66}, "sites": [["Nb", "2g", 0, 0, 0.3534], ["Nb", "2h", "1/3", "2/3", 0.1728], ["Au", "1a", 0, 0, 0], ["C", "2i", "2/3", "1/3", 0.259], ["As", "1d", "1/3", "2/3", 0.5]], "relaxed_in": "r²SCAN", "starting_structure": "a calculated one from the Open Quantum Materials Database"}, "ground_state": {"method": "r²SCAN", "program": "our DFT code", "energy_above_hull_meV_per_atom": 16, "magnetic_order": "none"}, "notes_on_the_results": {"notes": ["Part of Nb 4d lies far down, among the s bands, which pull its lower mark down to −8.2 eV, so that isn't given as a value.", "Within 1.5 eV of the Fermi level the density of states, per eV and atom and averaged over about 0.1 eV, is highest (0.88) at the lower end of that range. Within 1.5 eV of the Fermi level it is lowest (0.25) at −1.20 eV."]}, "run_times": {"this_property": ["Our DFT code, r²SCAN single point with density of states (8 atoms, 432 k-points, 3,174-point k-mesh for the density of states): 66 s on 4 vCPUs (AMD EPYC)."]}}